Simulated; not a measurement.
{"title": "First ligand exchange, on amorphous SiO₂ with 4.1 OH per nm²: SiH₂(NEt₂)₂ binds at O–H and loses NEt₂ as HNEt₂", "sort": "first ligand exchange", "process": "Steps of this sort occur in a precursor's half-cycle of atomic layer deposition. These molecules and this surface are one of many combinations that were calculated for comparison, and need not be a working process.", "equation": "O–H* + SiH₂(NEt₂)₂ → O–SiH₂(NEt₂)* + HNEt₂", "notation": "A star marks what is bound to the surface. NEt₂ is diethylamido.", "surface": "amorphous SiO₂ with 4.1 OH per nm²", "molecules": ["SiH₂(NEt₂)₂, bis(diethylamino)silane (BDEAS)", "HNEt₂, diethylamine"], "series": [{"series": "on several surfaces: SiH₂(NEt₂)₂ binds at X–H and loses NEt₂ as HNEt₂", "what_changes": "the surface", "here": "amorphous SiO₂ with 4.1 OH per nm²"}, {"series": "on amorphous SiO₂ with 4.1 OH per nm²: SiH₂L₂ binds at O–H and loses L as HL", "what_changes": "the ligand L", "here": "NEt₂"}, {"series": "on amorphous SiO₂ with 4.1 OH per nm²: a precursor of Si binds at O–H and loses NEt₂ as HNEt₂", "what_changes": "the rest of the precursor", "here": "SiH₂(NEt₂)₂"}, {"series": "on amorphous SiO₂ with 4.1 OH per nm²: SiH₂(NEt₂)₂ binds at O–H and loses L as HL", "what_changes": "which ligand L reacts", "here": "NEt₂"}, {"series": "on amorphous SiO₂ with 4.1 OH per nm²: SiH₂(NEt₂)₂ loses one NEt₂ after another, the first as it arrives from the gas", "what_changes": "the number of ligands already lost", "here": 0}], "method": {"slab": "The slab was cut from a glass that the learned potential PET-MAD-S 1.6 quenched from the melt, and that r²SCAN+rVV10 relaxed to zero stress. Its lower part is held, and the cut bonds there are capped with H or OH. That potential chose which silanols to condense, and annealed the top, and r²SCAN+rVV10 then chose among several forms. This is one patch of 1.5 nm² of one glass, whose sites differ from each other and from other patches'. It has strained small rings, and hollows about 5 Å deep. For this record DFT relaxed all but the 34 held atoms of the slab's 101 (Si₂₉H₁₂O₆₀), in a periodic cell of 12.05 by 12.04 Å at 91° (1.45 nm²) that is 30 Å high.", "dft": "Plane-wave PAW DFT in our DFT code, with a cutoff of 540 eV (around which the plane waves fade out), the Γ point alone, Gaussian smearing of 0.01 eV and a dipole correction. Each gas is one molecule in a box, at the same cutoff. Structures were converged on r²SCAN+rVV10's own forces, to 0.03 eV/Å unless a doubt says otherwise, by our optimiser, in which a learned potential only chooses the next point. Each energy is then a single point with a search for lower electronic states, magnetic ones included. The values in HSE06-D3(BJ), rev-vdW-DF2, RPBE and ωB97M-V are such single points on r²SCAN+rVV10's structures, and not those methods' own minima or saddles. RPBE has no dispersion term, so can put a state that dispersion binds, as it does a large adsorbed molecule, far too high.", "search": "Paths were searched with the potential PET-MAD (PET-MAD-S 1.6, learned from r²SCAN without spin), with D3(BJ) added. From 14 choices of reacting atoms it relaxed 305 poses with the bonds half made, tried to climb from 34 of them to saddles, and drove the bonds from 20 other starts, and found 38 paths, repeats included. The choices were of these sorts: at an OH bonded to one Si, with that group's own hydrogen; at an OH bonded to one Si, whose proton is passed on by an OH bonded to one Si. A second learned potential made 185 further searches for saddles and relaxed 200 poses of the adsorbed gas. 8 of the lowest paths were then tried in DFT. The record gives one that runs downhill from the gas if there is one, and otherwise the lowest, preferring those without side reactions. Each saddle has a negative curvature in DFT, and was followed down on both sides. A lower path, or another reaction altogether, may exist. Any barrier between the gas and the path's start wasn't searched for in DFT.", "zero_point_terms": "They are harmonic, from the vibrations of 17 atoms at and around the reacting bonds, with all the others held. Each is for r²SCAN+rVV10's own states, and needn't suit a method whose value is between others. None is given for a value whose free molecule isn't wholly among those atoms.", "warnings": "The optimiser's points go through the program's interface for dynamics, which can warn of a trajectory's energy whenever the search jumps to an unrelated structure. A real change of electronic state at a given structure shows against its single point, and is then listed as a doubt."}, "known_errors": ["This sort of step missed our check against measurements. Against 4 measured apparent activation energies, of silanes with silica's OH and of water with Al–CH₃, with zero-point terms added, r²SCAN+rVV10 was off by 0.27 eV on average (31% of their mean size), and too low in 2. On the same structures the error was 0.26 eV (30%) in HSE06-D3(BJ), 0.28 eV (33%) in rev-vdW-DF2, 0.48 eV (56%) in RPBE. Of 5 differences over 0.3 eV between those cases, r²SCAN+rVV10 had the right sign in 3, and was off by 0.45 eV (55%) on average. One reference was measured in supercritical CO₂, and one is our slope through two measured rates. No barrier of a metal precursor, or on a nitride, was checked. As a rough test of energies, one molecule's ligand exchanges in r²SCAN+rVV10 released this share of a whole cycle's measured heat, which includes the film's condensation: 72% for Al₂O₃.", "In 97 random steps of this kind, searched with one potential, a second search with twice the tries found a path more than 0.1 eV lower, or one with no barrier, in 16, where barriers averaged 0.9 eV. Three slower ones hadn't ended, and neither search can find a mechanism that wasn't among its routes.", "On our structures, mostly of non-metals, VASP's single points repeated 133 of r²SCAN+rVV10's barriers to 0.008 eV on average (1% of their mean size), and 159 reaction energies to 0.012 eV (1%). A finer k-mesh moved such values by under 0.01 eV on average (under 1%), and by 0.17 eV at most.", "Energies are electronic ones, extrapolated to no smearing, with no zero-point, thermal or entropy terms and no spin–orbit coupling. They hold for this slab and coverage, and the slab's size wasn't varied for this case."], "doubts": ["Some of these results are doubtful; see the notes after them."], "reacting_bonds": {"site_and_mechanism": "at an OH bonded to one Si, whose proton is passed on by an OH bonded to one Si", "bonds_to_form": ["H97–N107", "Si102–O98", "H99–O96"], "bonds_to_break": ["O96–H97", "O98–H99"], "bonds_free_to_break_or_stay": ["Si102–N107"]}, "outcome": "Two saddles were found on the path.", "values": [{"quantity": "barrier", "definition": "The energy of saddle 1 less that of the adsorbed complex. It's the path's largest rise from a minimum to a later saddle. The path itself starts 0.17 eV above the latter, and no barrier between those two was calculated. In HSE06-D3(BJ), another of the path's saddles or minima gives a larger value, which is the one given.", "eV": {"r²SCAN+rVV10": 0.17, "HSE06-D3(BJ)": 0.27, "rev-vdW-DF2": 0.19, "RPBE": 0.3, "ωB97M-V": 0.22}, "agreement": "The slab's 4 methods with dispersion span 0.10 eV, or 59% of r²SCAN+rVV10's value.", "zero_point_term_to_add_eV": {"r²SCAN+rVV10": -0.06}}, {"quantity": "saddle's energy from the gas", "definition": "The energy of saddle 1 less that of the reactants apart. It's negative where the saddle lies below the gas's level. In HSE06-D3(BJ), another of the path's saddles or minima gives a larger value, which is the one given.", "eV": {"r²SCAN+rVV10": -1.02, "HSE06-D3(BJ)": -1.0, "rev-vdW-DF2": -0.93, "RPBE": 0.51, "ωB97M-V": -0.97}, "agreement": "The slab's 4 methods with dispersion agree on the sign, and span 0.09 eV, or 9% of r²SCAN+rVV10's value. RPBE, without dispersion, has the opposite sign to r²SCAN+rVV10."}, {"quantity": "reverse barrier", "definition": "The energy of saddle 1 less that of the path's end. It's the largest such rise on the way back from the path's end. In HSE06-D3(BJ), another of the path's saddles or minima gives a larger value, which is the one given.", "eV": {"r²SCAN+rVV10": 0.17, "HSE06-D3(BJ)": 0.21, "rev-vdW-DF2": 0.12, "RPBE": 0.38, "ωB97M-V": 0.21}, "agreement": "The slab's 4 methods with dispersion span 0.09 eV, or 53% of r²SCAN+rVV10's value.", "zero_point_term_to_add_eV": {"r²SCAN+rVV10": -0.19}}, {"quantity": "largest rise", "definition": "Each method's own largest rise from one state to a later one, between the reactants and the products, among the states that it calculated. In r²SCAN+rVV10 it's from the adsorbed complex to saddle 1.", "eV": {"r²SCAN+rVV10": 0.17, "HSE06-D3(BJ)": 0.27, "rev-vdW-DF2": 0.19, "RPBE": 0.51, "ωB97M-V": 0.22}, "agreement": "The slab's 4 methods with dispersion span 0.10 eV, or 59% of r²SCAN+rVV10's value.", "zero_point_term_to_add_eV": {"r²SCAN+rVV10": -0.06}}, {"quantity": "adsorption energy", "definition": "The energy of the adsorbed complex less that of the reactants apart. It's negative where the gas binds, before it reacts. Only places near the reacting sites were searched.", "eV": {"r²SCAN+rVV10": -1.19, "HSE06-D3(BJ)": -1.27, "rev-vdW-DF2": -1.13, "RPBE": 0.21, "ωB97M-V": -1.19}, "agreement": "The slab's 4 methods with dispersion agree on the sign, and span 0.14 eV, or 12% of r²SCAN+rVV10's value. RPBE, without dispersion, has the opposite sign to r²SCAN+rVV10."}, {"quantity": "reaction energy", "definition": "The energy of the products apart less that of the reactants apart. It's negative where the step releases energy. The surface after was relaxed from this path's end, and may not be in its lowest form.", "eV": {"r²SCAN+rVV10": -1.17, "HSE06-D3(BJ)": -1.24, "rev-vdW-DF2": -1.1, "RPBE": -0.63, "ωB97M-V": -1.21}, "agreement": "The slab's 4 methods with dispersion agree on the sign, and span 0.14 eV, or 12% of r²SCAN+rVV10's value. RPBE, without dispersion, has the same sign as r²SCAN+rVV10."}, {"quantity": "reaction energy to the lowest product found", "definition": "The same equation's energy, to the lowest product of a separate search over sites and conformers, which a learned potential proposed and DFT relaxed. No path to that product was calculated. This case's series take this value. Its route or site, before it relaxed: at an OH bonded to one Si, with that group's own hydrogen. In it O92 is bonded to Si71 and Si102; Si102 is bonded to H103, H104, O92 and N122.", "eV": {"r²SCAN+rVV10": -1.38, "HSE06-D3(BJ)": -1.4, "rev-vdW-DF2": -1.3, "RPBE": -0.69, "ωB97M-V": -1.33}, "agreement": "The slab's 4 methods with dispersion agree on the sign, and span 0.10 eV, or 7% of r²SCAN+rVV10's value. RPBE, without dispersion, has the same sign as r²SCAN+rVV10."}, {"quantity": "reaction energy before anything leaves", "definition": "The energy of the path's end less that of the reactants apart.", "eV": {"r²SCAN+rVV10": -1.19, "HSE06-D3(BJ)": -1.22, "rev-vdW-DF2": -1.05, "RPBE": 0.13, "ωB97M-V": -1.18}, "agreement": "The slab's 4 methods with dispersion agree on the sign, and span 0.17 eV, or 14% of r²SCAN+rVV10's value. RPBE, without dispersion, has the opposite sign to r²SCAN+rVV10."}, {"quantity": "desorption energy of what leaves", "definition": "The energy of the products apart less that of the path's end. It includes the surface's relaxation afterwards, and no barrier to it was searched for.", "eV": {"r²SCAN+rVV10": 0.02, "HSE06-D3(BJ)": -0.03, "rev-vdW-DF2": -0.05, "RPBE": -0.76, "ωB97M-V": -0.03}, "agreement": "The slab's 4 methods with dispersion lie on both sides of zero, and span 0.07 eV."}], "notes": ["Where two minima follow each other on the path, the saddle between them wasn't located. They can differ in conformation or in bonding.", "No rate is given, since the barrier or the vibrations that were calculated don't support one."], "states": {"about": "All of these are r²SCAN+rVV10's, unless a key names another method. An atom's number is its place in the cell, and a bonded neighbour is any atom within about 1.3 times the sum of the covalent radii, which at a saddle can be a mere contact. Energies count from the surface before the step, with any arriving gas far away. An imaginary wavenumber is from DFT's curvature along a direction that the optimiser's model gave, so its size is a lower limit. Stiff vibrations are the harmonic ones above 1300 cm⁻¹, of the atoms around the reacting bonds alone. A slab's gap and edges are those of the whole thin slab at its k-points, surface states and underside included, so they aren't the material's own. Where a molecule has no bound empty level, its LUMO is a state of its box. The dipole is the whole cell's, and is positive where its positive end is on top.", "in_order": [{"state": "the surface before the step", "is": "a minimum", "lengths_Å": {"H99–O96": 1.69, "O96–H97": 0.97, "O98–H99": 0.98}, "stiff_vibrations_per_cm": [3474, 3637], "bonded_neighbours_Å": {"O96": "H97 0.97, Si72 1.63", "H97": "O96 0.97", "O98": "H99 0.98, Si74 1.59", "H99": "O98 0.98"}, "bader_charges_e": {"O96": -1.46, "H97": 0.64, "O98": -1.49, "H99": 0.66}, "gap_eV": {"r²SCAN+rVV10": 6.22, "HSE06-D3(BJ)": 7.34}, "band_edges_from_the_vacuum_eV": {"r²SCAN+rVV10": {"highest_filled": -8.15, "lowest_empty": -1.93}, "HSE06-D3(BJ)": {"highest_filled": -9.09, "lowest_empty": -1.75}}, "dipole_e_Å": -0.49}, {"state": "the arriving gas", "is": "a molecule of SiC₈H₂₂N₂", "lengths_Å": {"Si102–N107": 1.71}, "bonded_neighbours_Å": {"Si102": "H103 1.49, H104 1.49, N107 1.71, N122 1.71", "N107": "C108 1.45, C106 1.46, Si102 1.71"}, "bader_charges_e": {"Si102": 3.02, "N107": -1.55}, "homo_lumo_gap_eV": {"r²SCAN+rVV10": 4.79, "HSE06-D3(BJ)": 5.15}}, {"state": "the adsorbed complex", "is": "a minimum off the path, the lowest that was found with the gas whole, which may lie at another site", "energy_eV": -1.19, "lengths_Å": {"Si102–N107": 1.7, "N122–H99": 1.64, "Si102–H99": 2.5}, "bonded_neighbours_Å": {"H99": "O98 1.04", "Si102": "H104 1.48, H103 1.49, N107 1.70, N122 1.77", "N107": "C106 1.46, C108 1.46, Si102 1.70", "N122": "C123 1.48, C121 1.48, Si102 1.77"}, "bader_charges_e": {"H99": 0.62, "Si102": 3.0, "N107": -1.56, "N122": -1.49, "sum over the atoms from the gas": 0.12}, "gap_eV": {"r²SCAN+rVV10": 3.67, "HSE06-D3(BJ)": 4.53}, "dipole_e_Å": -0.24}, {"state": "the path's start", "is": "a minimum", "energy_eV": -1.02, "lengths_Å": {"H97–N107": 1.52, "Si102–O98": 3.76, "H99–O96": 1.64, "O96–H97": 1.08, "O98–H99": 0.99, "Si102–N107": 1.78}}, {"state": "saddle 1", "is": "a saddle", "energy_eV": -1.02, "lengths_Å": {"H97–N107": 1.43, "Si102–O98": 3.75, "H99–O96": 1.62, "O96–H97": 1.13, "O98–H99": 0.99, "Si102–N107": 1.79}, "angles_deg": {"O96–H97–N107": 173, "Si102–N107–H97": 100, "H99–O98–Si102": 61, "N107–Si102–O98": 67, "H97–O96–H99": 90, "O98–H99–O96": 171}, "imaginary_wavenumber_per_cm": 147, "bonded_neighbours_Å": {"O96": "H97 1.13, Si72 1.62", "H97": "O96 1.13", "O98": "H99 0.99, Si74 1.60", "H99": "O98 0.99", "Si102": "H104 1.48, H103 1.48, N122 1.70, N107 1.79", "N107": "C106 1.48, C108 1.49, Si102 1.79"}, "bader_charges_e": {"O96": -1.51, "H97": 0.59, "O98": -1.51, "H99": 0.66, "Si102": 3.0, "N107": -1.46}, "gap_eV": {"r²SCAN+rVV10": 4.0, "HSE06-D3(BJ)": 4.86}, "dipole_e_Å": 0.04}, {"state": "intermediate 1", "is": "a minimum", "energy_eV": -1.18, "lengths_Å": {"H97–N107": 1.07, "Si102–O98": 3.72, "H99–O96": 1.48, "O96–H97": 1.69, "O98–H99": 1.03, "Si102–N107": 1.86}}, {"state": "intermediate 2", "is": "a minimum", "energy_eV": -1.14, "lengths_Å": {"H97–N107": 1.06, "Si102–O98": 2.99, "H99–O96": 1.42, "O96–H97": 1.71, "O98–H99": 1.04, "Si102–N107": 1.88}}, {"state": "saddle 2", "is": "a saddle", "energy_eV": -1.02, "lengths_Å": {"H97–N107": 1.03, "Si102–O98": 2.29, "H99–O96": 1.08, "O96–H97": 1.93, "O98–H99": 1.36, "Si102–N107": 1.91}, "angles_deg": {"O96–H97–N107": 165, "Si102–N107–H97": 103, "H99–O98–Si102": 101, "N107–Si102–O98": 78, "H97–O96–H99": 69, "O98–H99–O96": 168}, "imaginary_wavenumber_per_cm": 74, "bonded_neighbours_Å": {"O96": "H99 1.08, Si72 1.61", "H97": "N107 1.03", "O98": "Si74 1.58", "H99": "O96 1.08", "Si102": "H104 1.47, H103 1.48, N122 1.72, N107 1.91", "N107": "H97 1.03, C106 1.49, C108 1.50, Si102 1.91"}, "bader_charges_e": {"O96": -1.54, "H97": 0.46, "O98": -1.57, "H99": 0.66, "Si102": 2.96, "N107": -1.3}, "gap_eV": {"r²SCAN+rVV10": 4.14, "HSE06-D3(BJ)": 4.97}, "dipole_e_Å": 0.45}, {"state": "the path's end", "is": "a minimum", "energy_eV": -1.19, "lengths_Å": {"H97–N107": 1.02, "Si102–O98": 1.76, "H99–O96": 0.98, "O96–H97": 2.13, "O98–H99": 1.68, "Si102–N107": 2.05}, "bonded_neighbours_Å": {"O96": "H99 0.98, Si72 1.62", "H97": "N107 1.02", "O98": "Si74 1.60, Si102 1.76", "H99": "O96 0.98", "Si102": "H104 1.50, H103 1.51, N122 1.73, N107 2.05, O98 1.76", "N107": "H97 1.02, C108 1.48, C106 1.49, Si102 2.05"}, "bader_charges_e": {"O96": -1.51, "H97": 0.41, "O98": -1.67, "H99": 0.66, "Si102": 3.05, "N107": -1.21}, "gap_eV": {"r²SCAN+rVV10": 3.69, "HSE06-D3(BJ)": 4.53}, "dipole_e_Å": 0.1}, {"state": "the surface after the step", "is": "a minimum", "lengths_Å": {"Si102–O98": 1.68, "H99–O96": 0.97, "O98–H99": 1.68}, "stiff_vibrations_per_cm": [2245, 2256, 3479], "bonded_neighbours_Å": {"O96": "H99 0.97, Si72 1.61", "O98": "Si74 1.61, Si102 1.68", "H99": "O96 0.97", "Si102": "H104 1.48, H103 1.48, O98 1.68, N122 1.69"}, "bader_charges_e": {"O96": -1.5, "O98": -1.68, "H99": 0.66, "Si102": 3.05}, "gap_eV": {"r²SCAN+rVV10": 3.94, "HSE06-D3(BJ)": 4.83}, "band_edges_from_the_vacuum_eV": {"r²SCAN+rVV10": {"highest_filled": -5.81, "lowest_empty": -1.87}, "HSE06-D3(BJ)": {"highest_filled": -6.46, "lowest_empty": -1.63}}, "dipole_e_Å": -0.46}, {"state": "the leaving gas", "is": "a molecule of C₄H₁₁N", "lengths_Å": {"H97–N107": 1.02}, "bonded_neighbours_Å": {"H97": "N107 1.02", "N107": "H97 1.02, C108 1.45, C106 1.46"}, "bader_charges_e": {"H97": 0.33, "N107": -1.04}, "homo_lumo_gap_eV": {"r²SCAN+rVV10": 5.15, "HSE06-D3(BJ)": 5.58}}]}, "structures": {"about": "Positions in Å of the reacting groups and the atoms that hold them, with the vacuum along +z. The slab is periodic in its plane, so two bonded atoms may be printed a cell apart. The minima and saddles are r²SCAN+rVV10's.", "the path's start": "Si72 8.19 6.60 14.74; Si74 7.53 1.83 14.80; O96 8.12 5.37 15.80; H97 7.26 5.45 16.46; O98 7.94 2.77 16.03; H99 8.02 3.74 15.85; Si102 4.83 4.88 16.11; H103 4.79 6.03 15.18; H104 5.41 3.65 15.53; C105 6.98 7.30 18.64; C106 5.78 6.73 17.90; N107 6.02 5.39 17.33; C108 6.36 4.36 18.35; C109 5.38 4.25 19.51; H110 7.22 6.72 19.53; H111 7.85 7.32 17.99; H112 6.76 8.32 18.95; H113 4.90 6.71 18.56; H114 5.53 7.39 17.06; H115 6.43 3.40 17.82; H116 7.37 4.57 18.73; H117 5.37 5.14 20.13; H118 5.68 3.41 20.15; H119 4.37 4.07 19.15; C120 1.67 5.70 18.16; C121 2.24 5.52 16.76; N122 3.27 4.50 16.65; C123 2.84 3.11 16.84; C124 2.00 2.58 15.68; H125 2.45 5.96 18.87; H126 1.17 4.80 18.51; H127 0.92 6.50 18.15; H128 1.42 5.29 16.07; H129 2.67 6.47 16.42; H130 3.74 2.49 16.94; H131 2.29 3.02 17.78; H132 1.09 3.17 15.54; H133 2.57 2.62 14.76; H134 1.71 1.54 15.86", "saddle 1": "Si72 8.19 6.58 14.74; Si74 7.53 1.83 14.80; O96 8.11 5.36 15.80; H97 7.22 5.44 16.49; O98 7.95 2.77 16.02; H99 8.03 3.75 15.85; Si102 4.84 4.86 16.10; H103 4.81 6.00 15.15; H104 5.40 3.61 15.54; C105 6.98 7.30 18.61; C106 5.79 6.72 17.87; N107 6.05 5.38 17.31; C108 6.38 4.35 18.34; C109 5.40 4.25 19.49; H110 7.23 6.73 19.51; H111 7.86 7.33 17.96; H112 6.76 8.32 18.92; H113 4.92 6.69 18.53; H114 5.54 7.37 17.03; H115 6.46 3.40 17.82; H116 7.39 4.57 18.72; H117 5.38 5.15 20.10; H118 5.69 3.41 20.13; H119 4.39 4.06 19.13; C120 1.68 5.76 18.15; C121 2.27 5.57 16.76; N122 3.28 4.52 16.67; C123 2.83 3.15 16.87; C124 1.95 2.63 15.74; H125 2.47 5.99 18.88; H126 1.15 4.87 18.49; H127 0.97 6.58 18.14; H128 1.45 5.36 16.06; H129 2.72 6.51 16.43; H130 3.71 2.51 16.96; H131 2.30 3.07 17.83; H132 1.05 3.23 15.62; H133 2.50 2.65 14.80; H134 1.65 1.60 15.93", "saddle 2": "Si72 8.26 6.38 14.72; Si74 7.41 1.92 14.86; O96 8.48 5.08 15.64; H97 7.25 5.02 17.13; O98 7.35 2.98 16.05; H99 7.98 4.12 15.69; Si102 5.29 3.77 16.66; H103 5.47 4.42 15.34; H104 5.31 2.40 17.18; C105 6.90 7.05 18.80; C106 5.88 6.13 18.16; N107 6.46 4.81 17.76; C108 7.05 4.02 18.89; C109 6.05 3.77 20.01; H110 7.25 6.68 19.76; H111 7.76 7.19 18.14; H112 6.45 8.02 18.95; H113 5.03 5.93 18.81; H114 5.51 6.58 17.24; H115 7.40 3.09 18.45; H116 7.92 4.56 19.26; H117 5.78 4.68 20.53; H118 6.50 3.09 20.73; H119 5.14 3.30 19.63; C120 2.35 6.30 17.46; C121 3.00 5.37 16.45; N122 3.66 4.20 17.04; C123 2.80 3.35 17.85; C124 1.61 2.79 17.09; H125 3.05 6.59 18.25; H126 1.49 5.83 17.94; H127 1.99 7.20 16.98; H128 2.23 5.04 15.73; H129 3.74 5.91 15.85; H130 3.41 2.52 18.22; H131 2.44 3.89 18.74; H132 0.92 3.57 16.77; H133 1.95 2.24 16.20; H134 1.06 2.09 17.73", "the path's end": "Si72 8.28 6.42 14.71; Si74 7.36 1.88 14.86; O96 8.53 5.08 15.59; H97 7.59 5.14 17.51; O98 7.20 2.87 16.10; H99 7.93 4.29 15.60; Si102 5.82 3.56 16.95; H103 5.81 4.75 16.01; H104 5.94 2.58 18.07; C105 6.90 7.26 18.96; C106 6.06 6.14 18.37; N107 6.83 4.89 18.15; C108 7.45 4.29 19.36; C109 6.46 4.09 20.49; H110 7.26 7.03 19.96; H111 7.75 7.48 18.32; H112 6.30 8.17 19.02; H113 5.21 5.90 19.01; H114 5.68 6.43 17.40; H115 7.86 3.33 19.04; H116 8.28 4.92 19.68; H117 6.13 5.04 20.92; H118 6.93 3.51 21.28; H119 5.58 3.54 20.14; C120 2.58 5.22 16.59; C121 3.31 4.12 15.83; N122 4.13 3.28 16.71; C123 3.36 2.27 17.44; C124 2.93 1.10 16.56; H125 3.30 5.90 17.05; H126 1.93 4.83 17.37; H127 1.96 5.81 15.91; H128 2.59 3.49 15.30; H129 3.96 4.57 15.08; H130 3.99 1.90 18.25; H131 2.49 2.74 17.90; H132 2.30 1.42 15.73; H133 3.80 0.60 16.15; H134 2.35 0.38 17.15"}, "notes_on_the_results": {"doubts": ["At the path's end what is to leave is still bonded to an overfull atom (Si102–N107). No sound way on from there was found, so a higher saddle may follow."]}, "run_times": ["search for the step's paths with the learned potential PET-MAD and D3(BJ) (134 atoms): 4,753 s on 16 vCPUs (Intel Xeon).", "first guesses at the step's saddles with the learned potential PET-MAD and D3(BJ) (134 atoms): 366 s on 16 vCPUs (Intel Xeon).", "searches for saddles and their ends with a learned potential, and not DFT, 3 runs (134 atoms): 52 to 304 s each on one shared H100.", "turning groups about their bonds, with no energies: 3 s on 4 vCPUs (Intel Xeon).", "relaxations with a learned potential, and not DFT, 2 runs (118 to 134 atoms): 50 to 65 s each on one shared H100.", "checks of the proposed structures with the learned potential PET-MAD and D3(BJ), 2 runs (134 atoms): 97 to 381 s each on 8 vCPUs (AMD EPYC).", "r²SCAN+rVV10 relaxation in our DFT code, with the learned potential PET-MAD choosing the steps, 10 runs (101 to 134 atoms): 33 to 159 s each on 16 vCPUs (AMD EPYC).", "r²SCAN+rVV10 single point in our DFT code, with a search for lower electronic states, 16 runs (101 to 134 atoms): 41 to 88 s each on 16 vCPUs (AMD EPYC).", "r²SCAN+rVV10 relaxation of a molecule in our DFT code, with the learned potential PET-MAD choosing the steps (33 atoms): 34 s on 16 vCPUs (AMD EPYC).", "r²SCAN+rVV10 single point of a molecule in our DFT code, with a search for lower electronic states (33 atoms): 33 s on 16 vCPUs (AMD EPYC).", "r²SCAN+rVV10 search for saddles and their ends in our DFT code, with the learned potential PET-MAD choosing the steps, 2 runs (134 atoms): 1,337 to 3,364 s each on 16 vCPUs (AMD EPYC).", "search for the lowest product with the learned potential PET-MAD and D3(BJ) (134 atoms): 682 s on 16 vCPUs (AMD EPYC).", "r²SCAN+rVV10 relaxation of a molecule in our DFT code, with the learned potential PET-MAD choosing the steps, 2 runs (16 atoms): 37 to 38 s each on 8 vCPUs (AMD EPYC).", "r²SCAN+rVV10 single point of a molecule in our DFT code, with a search for lower electronic states, 2 runs (16 atoms): 42 to 44 s each on 8 vCPUs (AMD EPYC).", "rev-vdW-DF2 single point in our DFT code, with a search for lower electronic states, 2 runs (101 to 118 atoms): 36 to 58 s each on 16 vCPUs (AMD EPYC).", "RPBE single point in our DFT code, with a search for lower electronic states, 2 runs (101 to 118 atoms): 19 to 41 s each on 16 vCPUs (AMD EPYC).", "HSE06-D3(BJ) single point in our DFT code, with a search for lower electronic states, 2 runs (101 to 118 atoms): 13 to 14 s each on one H200.", "ωB97M-V single point in our DFT code, with a search for lower electronic states, 2 runs (101 to 118 atoms): 25 to 35 s each on one H200.", "rev-vdW-DF2 single point of a molecule in our DFT code, with a search for lower electronic states (33 atoms): 24 s on 16 vCPUs (AMD EPYC).", "RPBE single point of a molecule in our DFT code, with a search for lower electronic states (33 atoms): 16 s on 16 vCPUs (AMD EPYC).", "HSE06-D3(BJ) single point of a molecule in our DFT code, with a search for lower electronic states (33 atoms): 10 s on one H200.", "ωB97M-V single point of a molecule in our DFT code, with a search for lower electronic states (33 atoms): 15 s on one H200.", "rev-vdW-DF2 single point of a molecule in our DFT code, with a search for lower electronic states (16 atoms): 25 s on 8 vCPUs (AMD EPYC).", "RPBE single point of a molecule in our DFT code, with a search for lower electronic states (16 atoms): 19 s on 8 vCPUs (AMD EPYC).", "HSE06-D3(BJ) single point of a molecule in our DFT code, with a search for lower electronic states (16 atoms): 35 s on 8 vCPUs (AMD EPYC).", "ωB97M-V single point of a molecule in our DFT code, with a search for lower electronic states (16 atoms): 86 s on 8 vCPUs (AMD EPYC).", "rev-vdW-DF2 single points on 5 structures in our DFT code, with a search for lower electronic states (134 atoms): 255 s on 16 vCPUs (AMD EPYC).", "RPBE single points on 5 structures in our DFT code, with a search for lower electronic states (134 atoms): 192 s on 16 vCPUs (AMD EPYC).", "HSE06-D3(BJ) single points on 5 structures in our DFT code, with a search for lower electronic states (134 atoms): 69 s on one H200.", "ωB97M-V single points on 5 structures in our DFT code, with a search for lower electronic states (134 atoms): 129 s on one H200.", "r²SCAN+rVV10 force constants by finite differences in our DFT code, 7 runs (33 to 134 atoms): 232 to 1,163 s each on 16 vCPUs (AMD EPYC).", "r²SCAN+rVV10 force constants by finite differences in our DFT code (16 atoms): 297 s on 8 vCPUs (AMD EPYC)."]}